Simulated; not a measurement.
{"formula": "Ti2GaSi", "space_group": "P2_1/m", "property": "plasma frequency and Fermi velocity", "method": {"name": "r²SCAN", "program": "The DFT code and BoltzTraP2 26.3.1", "known_error": "In our tests on 28 metals, its plasma frequencies missed the measured ones by 13% in the median and were mostly too high, most of all in the magnets Fe and FeSn, at 1.7 and 2.6 times the measured."}, "notes": ["BoltzTraP2 interpolated the bands from 1208 irreducible k-points. The sums over the Fermi surface are at 300 K, without spin–orbit coupling. The plasma frequency is Drude's, unscreened. All electrons are taken to have one mean free path λ, which isn't calculated. Correlations that make electrons heavier are left out."], "structure": {"cell": {"a": 5.084, "b": 3.641, "c": 7.172, "beta": 110.37}, "sites": [["Ti", "2e", 0.1953, 0.25, 0.4236], ["Ti", "2e", 0.7255, 0.25, 0.9338], ["Ga", "2e", 0.6113, 0.25, 0.2938], ["Si", "2e", 0.1304, 0.25, 0.7936]], "relaxed_in": "r²SCAN", "starting_structure": "a calculated one from the Alexandria database"}, "values": {"plasma_frequency_eV": 3.34, "rms_fermi_velocity_1e5_m_per_s": 3.64, "resistivity_times_mean_free_path_1e-16_ohm_m2": 16.5, "lowest_plasma_frequency_eV": 2.55, "highest_plasma_frequency_eV": 4.32, "resistivity_times_mean_free_path_along_best_axis_1e-16_ohm_m2": 9.79, "resistivity_times_mean_free_path_along_worst_axis_1e-16_ohm_m2": 29.0}, "ground_state": {"method": "r²SCAN", "program": "dft", "energy_above_hull_meV_per_atom": 33, "magnetic_order": "none"}, "notes_on_the_results": {"notes": ["The plasma frequency is 4.32 eV along b, 2.89 at 6° from the normal to the bc plane and 2.55 at 6° from c, with a root mean square of 3.34. On their own k-mesh, these sums have 0.50 states per eV and atom at the Fermi level.", "The resistivity times λ is 9.79 × 10⁻¹⁶ Ω m² along b, 22.3 at 8° from a and 29.0 at 8° from the normal to the ab plane, with a harmonic mean of 16.5."]}, "run_times": {"this_property": ["r²SCAN single point with band energies, 5 runs (8 atoms, 336 k-points): from 8 s (bands at 320 k-points) to 17 s (bands at 1,208 k-points) on 16 vCPUs (AMD EPYC), summing to 58 s.", "BoltzTraP2, band interpolation and Boltzmann transport, 3 runs (8 atoms): from 3 s (6 bands, 445 irreducible k-points) to 7 s (5 bands, 1,208 irreducible k-points) on 4 vCPUs (AMD EPYC), summing to 14 s.", "Together these used 16 vCPU-minutes."]}}